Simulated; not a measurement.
{"material": "amorphous Ta₆₂Nb₂₃B₈Pd₇", "nominal_atomic_percent": {"B": 8.0, "Nb": 23.0, "Pd": 7.0, "Ta": 62.0}, "how_its_cells_were_made": "The learned potential PET-MAD-S 1.6 cooled 6 melts of about 100 atoms (starting temperature 4500 K) at 120 K/ps, with its pressure corrected to DFT's, to 45% of their starting temperature, and then to 300 K in a few ps. VASP, in r²SCAN at one k-point, without spin, then relaxed each glass's atoms and volume at 0 K. So fast a quench leaves more disorder than a real glass has, and the composition may really crystallise or unmix.", "cell": "Number 5 of 6. One cell's values scatter about the glass's.", "atoms_in_the_cell": {"B": 8, "Nb": 23, "Pd": 7, "Ta": 61}, "structure": {"method": "A learned potential's quench, relaxed in r²SCAN by VASP.", "cubic_cell_side_angstrom": 11.975, "positions_angstrom": {"B": [[1.19, 8.94, 4.57], [4.08, 6.37, 5.51], [0.66, 5.08, 4.03], [9.77, 11.79, 2.64], [1.1, 10.61, 4.18], [3.31, 1.93, 10.8], [9.91, 6.63, 2.28], [7.29, 3.61, 10.89]], "Nb": [[11.5, 10.94, 0.51], [11.73, 7.33, 0.53], [3.13, 10.04, 9.01], [5.34, 8.93, 2.24], [0.42, 3.79, 6.2], [3.64, 8.44, 6.61], [10.61, 1.64, 4.32], [3.97, 11.69, 6.91], [1.35, 6.68, 5.73], [1.38, 7.94, 8.38], [2.97, 5.44, 7.7], [7.36, 7.73, 9.94], [4.47, 2.78, 8.85], [3.64, 4.38, 11.47], [2.09, 11.69, 11.46], [3.53, 1.12, 1.23], [8.14, 1.59, 2.19], [9.18, 2.88, 11.77], [4.98, 9.52, 11.21], [10.92, 1.8, 1.48], [5.75, 4.88, 9.92], [1.4, 2.87, 0.37], [9.18, 7.69, 4.35]], "Pd": [[3.52, 3.56, 2.11], [7.28, 10.75, 10.23], [7.55, 9.07, 0.43], [9.54, 4.43, 6.93], [3.41, 10.37, 1.35], [6.09, 11.57, 0.64], [6.77, 4.5, 0.81]], "Ta": [[11.94, 1.31, 7.79], [1.05, 2.85, 3.41], [4.91, 5.95, 2.8], [7.78, 10.24, 3.0], [1.62, 6.04, 10.55], [1.2, 9.29, 2.16], [8.58, 5.08, 9.66], [8.78, 11.79, 0.35], [3.13, 7.8, 3.74], [9.69, 0.22, 9.54], [4.07, 7.43, 9.62], [11.31, 4.58, 11.13], [1.27, 10.21, 6.59], [2.87, 4.62, 4.53], [9.05, 1.73, 7.07], [11.03, 8.31, 6.57], [10.73, 7.3, 9.7], [4.84, 0.21, 9.94], [10.5, 5.31, 4.83], [8.39, 0.14, 4.82], [1.8, 5.66, 1.99], [7.4, 11.55, 7.66], [9.07, 6.34, 0.11], [5.98, 9.22, 7.96], [7.29, 5.54, 4.99], [1.52, 8.89, 11.04], [5.89, 0.48, 3.11], [5.86, 6.83, 0.05], [11.24, 4.68, 2.02], [3.33, 7.52, 0.67], [11.78, 5.59, 8.04], [9.97, 8.94, 1.87], [9.12, 9.46, 8.58], [10.39, 3.09, 9.06], [11.85, 7.31, 3.48], [8.49, 7.03, 7.29], [5.84, 3.28, 3.15], [7.29, 1.84, 9.46], [1.53, 3.37, 9.34], [1.09, 0.2, 2.48], [7.47, 7.18, 2.39], [5.62, 2.27, 11.8], [8.35, 9.57, 5.93], [2.3, 0.67, 8.84], [3.27, 10.57, 4.13], [5.72, 6.45, 7.42], [0.02, 10.48, 9.24], [5.99, 1.52, 6.32], [3.67, 1.43, 4.27], [6.03, 7.95, 4.91], [7.1, 3.9, 7.53], [10.87, 10.29, 4.19], [5.84, 10.69, 5.27], [2.78, 2.56, 6.66], [8.62, 4.58, 2.65], [10.44, 11.26, 6.78], [7.98, 2.93, 4.77], [1.13, 0.63, 5.3], [9.87, 9.43, 11.1], [5.06, 4.08, 5.79], [11.83, 1.34, 10.74]]}}, "density": {"method": "The volume that VASP's r²SCAN gave after the learned potential's quench.", "known_error": "Against 31 measured amorphous metals it was 3% high on average, and its root-mean-square error in a change was 9%.", "g_per_cm3": 13.5}, "resistivity": {"method": "Calculated by the Kubo–Greenwood formula, in r²SCAN without spin, by our plane-wave PAW DFT code, at 500 eV on a shifted 3×3×3 mesh. The formula's delta function is broadened to a half-width of 0.1 eV at 1/e of its height. The conductivity is averaged over the axes. The structure is VASP's relaxed one, with no thermal motion, so the temperature enters only by the Fermi function. Spin–orbit coupling, localisation beyond the cell, and a real sample's impurities, voids and surfaces are left out.", "known_error": "It narrowly missed our bar on 93 measured amorphous metals with under 40% of Mn, Fe and Co. It was about 10% low on average, and the root-mean-square error of the logarithm was 26% (32% among films), against 53% for one constant. By a split made afterwards, the 71 that are based on transition metals give 21% against 28%, with 83% of clearly different pairs in the right order, where our bar is 85%. All ten that measure over 300 µΩ cm came out at 0.4 to 0.7 of that. Only one of the 93 held nitrogen, and none was a boride or phosphide of an early transition metal.", "at_300_k_microohm_cm": 142.0, "at_other_broadenings_microohm_cm": {"0.05 eV": 144.0, "0.2 eV": 139.0, "0.4 eV": 135.0}, "notes_on_the_results": {"cautions": ["Among the checked alloys that were calculated at 100 to 200 µΩ cm, one constant did as well as this method (22%), so a small difference from another such alloy may not be real."]}}, "density_of_states": {"method": "Our sums over the same levels, in r²SCAN without spin, by our plane-wave PAW DFT code, each broadened by exp(−x²/s²) with s = 0.15 eV, and counting both spins.", "known_error": "It wasn't checked against measurements. A measured Sommerfeld coefficient is larger than the bare one, by the electrons' coupling to vibrations and spins.", "at_the_fermi_level_per_ev_and_atom": 0.8}, "run_times": ["r²SCAN ground state and Kubo–Greenwood sums in our DFT code (99 atoms): 357 s on 16 vCPUs (AMD EPYC)."]}